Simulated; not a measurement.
{"material": "amorphous SiO₂/largely crystalline HfO₂ with an oxide layer of 75% Zr and 25% Sc", "family": "dipole layers between amorphous silica and largely crystalline hafnia", "design": {"dopant": "Zr", "codopant": "Sc", "share": 25}, "added_cations_1e14_per_cm2": {"Sc": 1.81, "Zr": 5.44}, "method": "Learned potentials made this structure. NEP89 quenched the two films, and PET-MAD relaxed them, and then, with every mass set to 25 u, melted the middle of the stack at 5000 K, held it at 3200 K for 4.5 ps, cooled it to 1400 K in 9 ps and then to 100 K, and relaxed it. r²SCAN at 500 eV (PAW, Γ point, dipole correction) then relaxed it for up to 12 steps, towards 0.12 eV/Å. Atoms tagged 0 stayed where the potentials put them, and those tagged 2 moved as one body. The undoped stacks' and crystalline oxides' values were calculated beforehand in the DFT code, with the same PAW files. A threshold shift is the vacuum step of a blank, which is the same stack with a layer of HfO₂, less this stack's.", "check_against_measurements": "This method missed its check: for six elements, differences between mean shifts were 0.32 V off, where 0.25 was allowed and predicting no change gives 0.44. That supports a large change's direction, and not its size. The other quantities are unchecked. Measured with Sc alone, in other stacks: −0.05 V for a whole film of its oxide, with fixed charge taken out (Adachi et al., ECS Transactions 11(4), 157, 2007). No measured shift was compared for Zr.", "limits": "There is no silicon channel, gate metal or fixed charge, and the layer was put at the interface by hand. The potentials have no explicit long-range electrostatics. PET-MAD's energies favour large dipoles more than r²SCAN's do, so it probably exaggerates differences between layers. The slab's free faces can set its gap. The melt's height is fixed by an assumed volume for each oxide, which the added thickness mostly repeats.", "note": "This is one small glass. Its step scatters from glass to glass by 0.6 to 1.2 V, depending on the layer, so only the mean of many is a prediction. A state's shares are as the DFT code divides it among the atoms, and another division would give other shares.", "zero_of_the_shifts": "The blank only adds HfO₂ to HfO₂, which should shift nothing, yet its vacuum step lies 0.26 ± 0.05 V from that of the stack with no layer, for an unknown cause. So the zero of these shifts is unsure by about that much, and those from the blank were mostly more negative than the measured ones. This layer's mean shift is negative from the blank and positive from the stack with no layer, so the calculation doesn't show which way it moves a threshold.", "threshold_shift_of_all_cells_V": {"mean": -0.095, "standard_error": 0.066, "cells": 127, "mean_from_the_stack_with_no_layer": 0.167}, "r2SCAN": {"vacuum_step_hafnia_less_silica_eV": -2.41, "slab_gap_eV": 3.785, "highest_filled_state_shares": {"O": 0.95, "Si": 0.03, "Hf": 0.0, "Zr": 0.0, "Sc": 0.01}, "lowest_empty_state_shares": {"O": 0.39, "Si": 0.0, "Hf": 0.6, "Zr": 0.0, "Sc": 0.01}, "threshold_shift_V": 0.733, "largest_force_left_eV_per_angstrom": 0.099, "dopants": {"Sc": {"effective_coordination_number": 4.67, "oxygen_bond_angstrom": 2.067, "share_of_its_oxygens_on_Si": 0.4, "share_of_its_oxygens_on_Hf": 0.6}, "Zr": {"effective_coordination_number": 5.31, "oxygen_bond_angstrom": 2.067, "share_of_its_oxygens_on_Si": 0.15, "share_of_its_oxygens_on_Hf": 0.74}}, "Si_O_Si_bridges": 42, "oxygens_on_one_Si": 12, "O_O_bonds": 0}, "structure_from_the_learned_potentials": {"cell_angstrom": [10.5, 10.5, 29.0], "elements": "O O O O Si O O Si Si Si O O Si O O O O Si Si O O O O O Si Si O Si O O O O O Si Si Si O Si Si Si Si O O O O O O Si O O O O O O O O O O Si Si Si O O Si O O Si O O O Si O O O Hf O O Hf O O O Hf O O Hf O Hf Hf O O O O Hf Hf Hf O O O Hf Hf O O O O O O O Hf Hf Hf Hf O O Hf Hf O O O O Hf O O Hf Hf O Hf O Hf O O O Hf O O O O O O Hf O O O O O Zr O Zr O O O Sc Zr O O O O O Zr O O O O Zr Sc O O Zr", "tags": "01001011111001110110111010011010100000000111001001101010000100000110111021211212122221222112111221122222221111111222111112112112121212122222121111111111111111111111111", "positions_angstrom": [[6.782, 2.084, 7.417], [9.967, 9.897, 12.638], [2.41, 1.189, 8.214], [6.141, 0.869, 5.177], [7.889, 5.023, 11.173], [6.708, 7.78, 6.445], [5.342, 9.683, 13.273], [0.916, 2.475, 11.411], [10.272, 4.797, 9.669], [6.558, 8.711, 12.777], [10.336, 6.353, 10.177], [4.824, 8.987, 5.298], [7.979, 6.825, 6.864], [0.839, 3.801, 10.395], [4.522, 5.994, 10.1], [8.758, 4.233, 10.028], [10.348, 5.186, 8.099], [2.341, 0.48, 9.653], [9.044, 7.29, 9.76], [9.706, 1.882, 7.819], [1.131, 1.172, 10.46], [7.414, 9.761, 11.802], [7.889, 6.566, 10.64], [5.014, 4.557, 7.614], [4.741, 2.067, 10.401], [10.426, 5.354, 6.484], [1.465, 5.712, 6.032], [8.929, 3.079, 13.188], [2.097, 9.41, 9.289], [2.702, 5.34, 8.309], [6.316, 4.806, 11.433], [10.083, 3.88, 5.927], [4.26, 1.11, 14.426], [9.359, 0.531, 8.654], [7.016, 2.098, 5.804], [4.957, 0.007, 5.905], [5.346, 5.989, 5.355], [6.513, 0.741, 8.274], [1.21, 9.049, 7.937], [5.143, 7.518, 5.965], [9.977, 2.309, 6.273], [5.893, 7.44, 12.019], [9.38, 8.684, 10.426], [7.542, 6.858, 18.258], [9.336, 6.486, 5.988], [7.905, 10.429, 8.292], [3.694, 0.812, 10.419], [2.366, 6.455, 7.182], [0.948, 1.643, 5.938], [7.878, 9.527, 17.767], [6.03, 1.356, 9.679], [7.331, 5.355, 7.053], [0.494, 6.851, 13.891], [8.602, 1.874, 5.464], [4.135, 3.414, 9.683], [1.222, 7.476, 7.728], [6.362, 3.542, 5.404], [3.753, 7.246, 6.828], [2.174, 0.802, 6.618], [5.204, 5.999, 11.619], [5.979, 4.816, 6.334], [10.334, 9.829, 8.213], [5.356, 10.391, 7.503], [4.13, 4.898, 8.93], [1.809, 9.721, 6.59], [9.819, 5.01, 16.64], [5.377, 3.491, 16.349], [3.577, 0.885, 5.798], [9.162, 0.69, 10.281], [5.136, 2.325, 11.923], [8.992, 9.951, 11.342], [8.545, 7.534, 8.183], [7.609, 5.656, 21.996], [2.01, 1.752, 16.168], [2.357, 6.776, 22.293], [2.345, 7.161, 20.139], [2.199, 5.957, 16.227], [9.359, 1.524, 22.294], [2.498, 9.716, 19.654], [7.607, 8.183, 21.804], [5.306, 5.134, 16.612], [4.107, 4.192, 23.393], [4.099, 2.935, 21.81], [5.857, 8.148, 23.756], [2.357, 1.527, 22.294], [9.34, 1.716, 20.178], [5.859, 6.774, 22.288], [4.106, 9.441, 23.391], [2.36, 5.342, 23.823], [9.264, 4.3, 20.034], [9.926, 8.888, 15.609], [0.604, 8.182, 21.807], [7.619, 8.375, 19.619], [4.117, 8.539, 19.731], [4.314, 3.085, 19.641], [5.86, 5.34, 23.817], [0.605, 2.933, 21.812], [8.574, 4.576, 12.59], [2.75, 2.373, 14.413], [5.858, 1.524, 22.293], [9.358, 2.897, 23.765], [2.355, 8.149, 23.762], [5.857, 0.088, 23.819], [2.358, 0.09, 23.82], [4.107, 0.41, 22.001], [7.607, 2.932, 21.809], [10.229, 2.415, 17.916], [8.712, 3.047, 16.485], [7.577, 3.066, 19.69], [0.4, 3.124, 19.682], [5.726, 5.857, 18.512], [4.17, 7.265, 18.178], [8.906, 0.958, 16.163], [0.607, 9.438, 23.392], [7.608, 9.437, 23.39], [9.358, 0.087, 23.821], [2.261, 9.552, 14.538], [5.834, 9.566, 19.385], [5.838, 7.114, 20.194], [2.278, 0.745, 17.835], [9.327, 9.563, 19.86], [7.608, 0.408, 22.003], [2.314, 6.167, 18.249], [3.816, 5.66, 14.844], [9.357, 8.146, 23.759], [0.675, 8.617, 19.668], [3.725, 4.82, 18.877], [7.609, 4.19, 23.389], [5.971, 4.348, 19.848], [9.357, 5.34, 23.818], [0.627, 10.178, 18.082], [0.608, 4.189, 23.396], [2.385, 2.121, 19.529], [5.856, 2.9, 23.761], [2.048, 2.363, 12.551], [0.608, 0.406, 22.001], [0.61, 5.654, 22.003], [2.356, 2.899, 23.766], [9.36, 6.773, 22.29], [4.099, 8.184, 21.807], [7.814, 4.279, 18.006], [4.107, 5.658, 22.002], [9.653, 3.496, 14.637], [5.814, 1.798, 20.164], [0.53, 5.285, 15.026], [10.021, 2.424, 12.212], [9.382, 5.73, 18.542], [7.542, 1.698, 18.196], [6.809, 3.017, 15.839], [0.956, 4.808, 18.862], [5.909, 0.403, 17.801], [8.089, 9.657, 15.686], [7.503, 8.49, 14.078], [9.325, 7.068, 20.165], [6.111, 10.247, 15.925], [2.114, 4.381, 14.299], [4.255, 5.649, 12.889], [0.494, 8.836, 14.025], [0.535, 7.29, 18.193], [7.735, 2.043, 13.408], [4.314, 3.584, 15.114], [4.866, 2.54, 17.633], [4.215, 9.542, 15.089], [5.92, 1.231, 13.247], [4.352, 7.552, 15.1], [3.885, 10.246, 17.283], [9.269, 0.514, 18.353]]}, "structure_after_r2SCAN": {"cell_angstrom": [10.5, 10.5, 29.0], "elements": "O O O O Si O O Si Si Si O O Si O O O O Si Si O O O O O Si Si O Si O O O O O Si Si Si O Si Si Si Si O O O O O O Si O O O O O O O O O O Si Si Si O O Si O O Si O O O Si O O O Hf O O Hf O O O Hf O O Hf O Hf Hf O O O O Hf Hf Hf O O O Hf Hf O O O O O O O Hf Hf Hf Hf O O Hf Hf O O O O Hf O O Hf Hf O Hf O Hf O O O Hf O O O O O O Hf O O O O O Zr O Zr O O O Sc Zr O O O O O Zr O O O O Zr Sc O O Zr", "tags": "01001011111001110110111010011010100000000111001001101010000100000110111021211212122221222112111221122222221111111222111112112112121212122222121111111111111111111111111", "positions_angstrom": [[6.782, 2.084, 7.417], [9.672, 10.162, 12.667], [2.41, 1.189, 8.214], [6.141, 0.869, 5.177], [7.778, 5.181, 11.141], [6.708, 7.78, 6.445], [5.15, 10.075, 13.075], [0.848, 2.531, 11.266], [10.157, 4.864, 9.642], [6.312, 9.02, 12.592], [10.263, 6.404, 10.177], [4.824, 8.987, 5.298], [7.979, 6.825, 6.864], [0.727, 3.838, 10.283], [4.554, 6.11, 9.943], [8.608, 4.375, 9.976], [10.348, 5.186, 8.099], [2.339, 0.489, 9.65], [9.012, 7.39, 9.769], [9.706, 1.882, 7.819], [1.084, 1.174, 10.406], [7.254, 9.867, 11.551], [7.826, 6.734, 10.666], [5.014, 4.557, 7.614], [4.73, 2.097, 10.402], [10.426, 5.354, 6.484], [1.465, 5.712, 6.032], [8.894, 3.158, 13.057], [2.098, 9.416, 9.296], [2.702, 5.34, 8.309], [6.219, 5.047, 11.509], [10.083, 3.88, 5.927], [3.966, 1.448, 14.345], [9.359, 0.531, 8.654], [7.016, 2.098, 5.804], [4.957, 0.007, 5.905], [5.346, 5.989, 5.355], [6.513, 0.741, 8.274], [1.21, 9.049, 7.937], [5.143, 7.518, 5.965], [9.977, 2.309, 6.273], [5.671, 7.723, 11.866], [9.387, 8.777, 10.458], [7.302, 7.439, 17.844], [9.336, 6.486, 5.988], [7.905, 10.429, 8.292], [3.654, 0.864, 10.466], [2.366, 6.455, 7.182], [0.948, 1.643, 5.938], [7.607, 10.111, 17.421], [5.99, 1.368, 9.661], [7.331, 5.355, 7.053], [0.277, 7.22, 13.556], [8.602, 1.874, 5.464], [4.11, 3.447, 9.698], [1.222, 7.476, 7.728], [6.362, 3.542, 5.404], [3.753, 7.246, 6.828], [2.174, 0.802, 6.618], [5.094, 6.239, 11.486], [5.979, 4.816, 6.334], [10.334, 9.829, 8.213], [5.356, 10.391, 7.503], [4.13, 4.898, 8.93], [1.809, 9.721, 6.59], [9.489, 5.502, 16.226], [5.159, 3.951, 15.988], [3.577, 0.885, 5.798], [9.119, 0.794, 10.246], [5.16, 2.474, 11.887], [8.842, 10.065, 11.272], [8.545, 7.534, 8.183], [7.358, 6.277, 21.571], [1.782, 2.216, 16.026], [2.106, 7.396, 21.868], [2.11, 7.728, 19.706], [1.906, 6.409, 15.841], [9.108, 2.145, 21.869], [2.237, 10.27, 19.357], [7.355, 8.804, 21.379], [5.073, 5.592, 16.212], [3.856, 4.813, 22.968], [3.848, 3.556, 21.385], [5.606, 8.769, 23.331], [2.105, 2.148, 21.869], [9.088, 2.316, 19.777], [5.608, 7.395, 21.863], [3.855, 10.062, 22.966], [2.108, 5.962, 23.398], [9.011, 4.898, 19.589], [9.649, 9.178, 15.467], [0.353, 8.803, 21.382], [7.38, 8.956, 19.213], [3.901, 9.126, 19.249], [4.068, 3.674, 19.25], [5.609, 5.961, 23.391], [0.354, 3.554, 21.386], [8.511, 4.669, 12.51], [2.504, 2.739, 14.244], [5.607, 2.145, 21.868], [9.107, 3.518, 23.339], [2.104, 8.77, 23.337], [5.606, 0.709, 23.394], [2.107, 0.711, 23.395], [3.856, 1.03, 21.575], [7.356, 3.553, 21.383], [9.964, 3.002, 17.548], [8.459, 3.525, 16.164], [7.324, 3.663, 19.281], [0.155, 3.717, 19.272], [5.513, 6.404, 18.088], [3.942, 7.808, 17.723], [8.779, 1.422, 15.879], [0.356, 10.058, 22.966], [7.357, 10.058, 22.964], [9.107, 0.708, 23.396], [2.056, 9.927, 14.507], [5.644, 10.156, 19.096], [5.571, 7.684, 19.757], [2.116, 1.191, 17.64], [9.078, 10.137, 19.494], [7.357, 1.028, 21.577], [2.069, 6.724, 17.835], [3.556, 6.04, 14.541], [9.105, 8.766, 23.334], [0.407, 9.154, 19.269], [3.472, 5.364, 18.441], [7.358, 4.811, 22.964], [5.705, 4.937, 19.468], [9.105, 5.96, 23.393], [0.405, 10.711, 17.749], [0.357, 4.81, 22.97], [2.139, 2.667, 19.227], [5.605, 3.521, 23.336], [2.013, 2.545, 12.359], [0.357, 1.027, 21.576], [0.358, 6.275, 21.577], [2.105, 3.52, 23.341], [9.108, 7.394, 21.864], [3.848, 8.805, 21.381], [7.479, 4.864, 17.598], [3.855, 6.279, 21.576], [9.629, 3.687, 14.454], [5.587, 2.39, 19.748], [0.267, 5.63, 14.648], [9.978, 2.488, 12.107], [9.13, 6.312, 18.096], [7.338, 2.288, 17.788], [6.551, 3.421, 15.405], [0.708, 5.378, 18.436], [5.751, 0.943, 17.475], [7.934, 10.153, 15.305], [7.224, 8.822, 13.925], [9.101, 7.651, 19.743], [5.953, 10.826, 15.558], [1.864, 4.722, 13.991], [4.003, 5.936, 12.632], [0.326, 9.148, 13.948], [0.288, 7.842, 17.776], [7.738, 2.096, 13.358], [4.078, 3.968, 14.783], [4.66, 3.046, 17.29], [4.02, 9.895, 14.889], [5.772, 1.615, 13.435], [4.139, 7.919, 14.757], [3.752, 10.636, 17.152], [9.059, 1.064, 17.98]]}, "run_times": ["melt and quench of 2 cells with the learned potential PET-MAD, 64 runs (167 atoms): 2,352 to 5,204 s each on 4 vCPUs (AMD EPYC, Intel Xeon).", "r²SCAN relaxation, 128 runs (167 atoms): 99 to 1,208 s each on 16 vCPUs (AMD EPYC, Intel Xeon).", "HSE06 single point, 4 runs (167 atoms): 460 to 646 s each on 16 vCPUs (AMD EPYC)."]}